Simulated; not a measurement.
{"formula": "InNb2F11", "space_group": "Ibam", "property": "band gap", "method": {"name": "HSE06, without phonons or spin–orbit coupling, but for the values that name the coupling", "program": "dft", "known_error": "We have no test on such crystals, and in our tests on other compounds of early transition metals HSE06 was usually wider than the measured gap, mostly an edge of absorption, by 0.4 to 1.0 eV."}, "notes": ["Coordinates of k are in the reciprocal axes of the conventional cell."], "values": {"band_gap_eV": 3.26, "gap_type": "indirect, but nearly direct", "valence_top_at": "zone-boundary point k = (0, 0, 1)", "conduction_bottom_at": "Γ", "least_direct_gap_eV": 3.28, "least_direct_gap_at": "zone-boundary point k = (0, 0, 1)", "band_gap_with_spin_orbit_eV": 3.25}, "structure": {"cell": {"a": 7.96, "b": 10.23, "c": 12.446}, "sites": [["In", "4a", 0, 0, 0.25], ["Nb", "8j", 0.1107, 0.3153, 0], ["F", "4d", 0.5, 0, 0], ["F", "8j", 0.1316, 0.7094, 0], ["F", "16k", 0.1007, 0.1825, 0.1058], ["F", "16k", 0.2351, 0.4018, 0.1074]], "relaxed_in": "r²SCAN", "starting_structure": "a calculated one from the Alexandria database"}, "ground_state": {"method": "r²SCAN", "program": "dft", "energy_above_hull_meV_per_atom": 40, "band_gap_eV": 2.59, "magnetic_order": "none"}, "notes_on_the_results": {"notes": ["The gap with spin–orbit coupling is HSE06's, less the 0.01 eV that the coupling takes from the gap in r²SCAN on this structure."]}, "run_times": {"this_property": ["HSE06 single point with band energies (28 atoms, 3×3×3 k-mesh, bands at 5 k-points): 25 s on 16 vCPUs (AMD EPYC).", "r²SCAN+SOC single point with band energies (28 atoms, 3×3×3 k-mesh, with a search for the band edges over many further k-points): 19 s on 16 vCPUs (AMD EPYC).", "Together these used 12 vCPU-minutes.", "Of these, the runs added for a study of the band edges with spin–orbit coupling (methods run: r²SCAN+SOC) used 5.1 vCPU-minutes.", "A calculation may also rest on runs that weren't added for it."]}}